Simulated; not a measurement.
{"formula": "Nb2PdS5", "space_group": "C2/m", "property": "Bader charges", "method": {"name": "r²SCAN, with Bader's analysis of the density", "program": "our DFT code", "known_error": "In our tests on over 100 crystals, our DFT code's and VASP's mean charges of an element differed by 0.01 e in the median, and by about 0.3 e at most, in perchlorates, where our DFT code's match a calculation with all the electrons."}, "notes": ["Sites are numbered by element in the order of the structure's list, and are given only where an element's atoms differ by 0.05 e or more.", "A Bader charge is not an oxidation state: in a salt it's usually smaller, and in an alloy it also counts how the atoms share the space.", "Our own script averages the atoms' charges, and gives any maximum of the density on a bond between two like atoms of a non-metal or metalloid to those atoms.", "Electrons between the atoms, as in an electride, count as an atom's unless the density has a maximum there."], "values": {"mean_charges_e": {"Pd": 0.31, "Nb": 1.77, "S": -0.77}, "charges_of_unlike_sites_e": {"Nb1": 1.73, "Nb2": 1.8, "S1": -0.68, "S2": -0.68, "S3": -0.86, "S4": -0.76, "S5": -0.86}, "mean_basin_volumes_Å3": {"Pd": 17.3, "Nb": 12.3, "S": 22.4}}, "structure": {"cell": {"a": 12.42, "b": 3.306, "c": 15.803, "beta": 108.31}, "sites": [["Pd", "2a", 0, 0, 0], ["Pd", "2c", 0, 0, 0.5], ["Nb", "4i", 0.1436, 0, 0.3751], ["Nb", "4i", 0.4317, 0, 0.8182], ["S", "4i", 0.0816, 0, 0.8853], ["S", "4i", 0.1696, 0, 0.1184], ["S", "4i", 0.2565, 0, 0.6902], ["S", "4i", 0.3548, 0, 0.4974], ["S", "4i", 0.4914, 0, 0.3076]], "relaxed_in": "r²SCAN", "starting_structure": "a calculated one from the Materials Project"}, "ground_state": {"method": "r²SCAN", "program": "our DFT code", "energy_above_hull_meV_per_atom": 2, "magnetic_order": "none"}, "run_times": {"this_property": ["Our DFT code, r²SCAN single point with Bader charges (16 atoms, 375 k-points): 24 s on 16 vCPUs (AMD EPYC)."]}}